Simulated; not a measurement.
{"formula": "K3SnSb3", "space_group": "Cm", "property": "relaxed structure and formation energy", "method": {"name": "r²SCAN+rVV10", "program": "dft"}, "notes": ["A learned potential took the relaxation's first steps, and DFT finished it. No distortion of lower symmetry was looked for, except any that an order of spins or orbitals brings, so the crystal may be unstable against one.", "The hull is built from a list of measured and predicted phases of these elements, in the same method. Most of those were relaxed by a learned potential and then loosely by DFT, which in a few left the potential's cell as it was.", "A label such as K1 counts that element's sites, in the structure's order.", "The formation energy is relative to bcc K, grey Sn and rhombohedral Sb.", "The relaxed crystal is itself among the listed phases, one from the Materials Project."], "caution": "Some of these results are doubtful; see the notes after them.", "structure": {"cell": {"a": 17.636, "b": 4.295, "c": 6.925, "beta": 95.69}, "sites": [["K", "2a", 0, 0, 0], ["K", "2a", 0.287, 0, 0.7401], ["K", "2a", 0.584, 0, 0.495], ["Sn", "2a", 0.2031, 0, 0.2533], ["Sb", "2a", 0.3677, 0, 0.2367], ["Sb", "2a", 0.6639, 0, 0.987], ["Sb", "2a", 0.9188, 0, 0.493]], "relaxed_in": "r²SCAN+rVV10", "before_relaxation": {"source": "a calculated one from the Materials Project", "space_group": "Cm", "cell": {"a": 17.875, "b": 4.417, "c": 7.043, "beta": 95.74}, "sites": [["K", "2a", 0, 0, 0], ["K", "2a", 0.2874, 0, 0.747], ["K", "2a", 0.584, 0, 0.4974], ["Sn", "2a", 0.2056, 0, 0.2559], ["Sb", "2a", 0.3706, 0, 0.2441], ["Sb", "2a", 0.6644, 0, 0.9961], ["Sb", "2a", 0.9175, 0, 0.495]]}}, "values": {"formation_energy_eV_per_atom": -0.494, "energy_above_hull_meV_per_atom": 14, "cohesive_energy_eV_per_atom": 2.58, "band_gap_eV": 0.05, "gap_is_direct": false, "least_direct_gap_eV": 0.12, "density_g_per_cm3": 3.83, "volume_Å3_per_atom": 37.28, "magnetic_order": "none", "formation_energy_with_spin_orbit_eV_per_atom": -0.495, "band_gap_with_spin_orbit_eV": 0.0, "states_at_fermi_level_with_spin_orbit_per_eV_per_atom": 0.005, "dimensions_of_bonding": 3, "is_polar": true, "nearest_neighbours_Å": {"Sb–Sb": 2.87, "Sn–Sb": 2.87, "K–Sn": 3.54, "K–Sb": 3.56}, "neighbours": {"K1": "6 Sb at 3.61 to 3.83 Å, 1 Sn at 3.83 Å and 8 K at 4.19 to 4.54 Å", "K2": "1 Sn at 3.54 Å, 6 Sb at 3.59 to 3.89 Å and 6 K (2 at 4.30, 2 at 4.37 and 2 at 4.54 Å) [1 more Sn at 3.98 Å]", "K3": "2 Sn at 3.54 Å, 5 Sb at 3.56 to 4.05 Å and 8 K at 4.19 to 4.48 Å", "Sn": "3 Sb (2 at 2.87 and 1 at 2.92 Å) and 4 K (3 at 3.54 and 1 at 3.83 Å) [1 more K at 3.98 Å]", "Sb1": "2 Sb at 2.87 Å, 1 Sn at 2.92 Å and 4 K (1 at 3.59, 2 at 3.67 and 1 at 3.89 Å) [1 more K at 4.05 Å]", "Sb2": "2 Sn at 2.87 Å (97° apart) and 6 K at 3.56 to 3.92 Å", "Sb3": "2 Sb at 2.87 Å (97° apart) and 6 K at 3.62 to 3.83 Å"}, "lowest_mixture_of_other_formulas": [{"formula": "KSb", "space_group": "P2_1/c", "share_of_atoms": 0.571, "formation_energy_eV_per_atom": -0.567, "structure_is_from": "the Materials Project"}, {"formula": "KSnSb", "space_group": "P6_3mc", "share_of_atoms": 0.429, "formation_energy_eV_per_atom": -0.43, "structure_is_from": "the Materials Project"}], "energy_above_that_mixture_meV_per_atom": 14}, "notes_on_the_results": {"notes": ["The values with spin–orbit coupling rest on a further run, with no atom moved. All the others leave it out. The states at the Fermi level that it has with the coupling are averaged over about 0.1 eV, and the mesh of k-points doesn't resolve so few.", "With a gap as narrow as this crystal's, r²SCAN+rVV10 can put the wrong valley lowest, as it does in Ge.", "Learned potentials relaxed some other structures of this formula and put them higher, and DFT didn't calculate them. The nearest is in space group P-1, and is estimated to lie about 85 meV per atom higher.", "No moments survive from a start with parallel spins.", "The band gap is indirect, from a point near k = (0, 0.05, 0.5) to a point near k = (0.05, 0, −0.44). At their nearest, the two edges' k-points lie 0.10 Å⁻¹ apart. The least direct gap lies at a point near k = (0, 0.03, 0.49). Here k is in the reciprocal axes of the conventional cell.", "With spin–orbit coupling it has no gap, as the valence and conduction bands touch.", "In r²SCAN+rVV10, a gap as narrow as this crystal's is often half the real one, or less."], "on_the_method": {"known_error": "On compounds with a large volume per atom in our tests, it missed measured formation enthalpies by 0.06 eV per atom and volumes by 1.7% on average. Its competing phases and elements may have used any of our builds. Put on one zero, their energies agreed within 0.13 meV per atom in nine of ten, but about one magnetic run in fifty ended in another state."}}, "run_times": {"relaxation_and_ground_state": ["r²SCAN+rVV10 single point, 4 runs (7 atoms): from 6 s (48 k-points) to 16 s (36 k-points, spin-polarised) on 4 vCPUs, summing to 45 s.", "r²SCAN+rVV10 relaxation, 2 runs (7 atoms): 13 s (80 k-points, 9 steps) and 20 s (162 k-points, 5 steps) on 16 vCPUs (Intel Xeon).", "r²SCAN+rVV10 single point with band energies, 2 runs (7 atoms, 135 k-points): 7 s (bands at 38 k-points) and 8 s (bands at 158 k-points) on 16 vCPUs (AMD EPYC).", "r²SCAN+rVV10 single point with band energies, 2 runs (7 atoms, 135 k-points): 16 s (bands at 31 k-points) and 25 s (bands at 15 k-points) on 4 vCPUs.", "r²SCAN+rVV10+SOC single point with band energies (7 atoms, 48 k-points, bands at 15 k-points): 18 s on 16 vCPUs (Intel Xeon).", "r²SCAN+rVV10+SOC single point with density of states (7 atoms, 100 k-points, 800-point k-mesh for the density of states): 3.3 min on 16 vCPUs (Intel Xeon).", "Together these used 77 vCPU-minutes."]}}